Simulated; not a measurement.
{"material": "amorphous Si₇₉Al₂₁ oxynitride with 60% N", "nominal_atomic_percent": {"Al": 8.54, "N": 35.59, "O": 23.72, "Si": 32.14}, "how_its_cells_were_made": "The learned potential PET-MAD-S 1.6 cooled 6 melts of about 98 atoms (starting temperature 3800 to 4400 K) at 83 to 96 K/ps, with its pressure corrected to DFT's, to 45% of their starting temperature, and then to 300 K in a few ps. VASP, in r²SCAN+rVV10 without spin, then relaxed each glass's atoms and volume at 0 K. Springs kept the hot anions from pairing. So fast a quench leaves more disorder than a real glass has, and the composition may really crystallise or unmix.", "cell": "Number 1 of 6. One cell's values scatter about the glass's.", "atoms_in_the_cell": {"Al": 8, "N": 34, "O": 23, "Si": 31}, "structure": {"method": "A learned potential's quench, last relaxed in r²SCAN+rVV10 by our DFT code.", "cubic_cell_side_angstrom": 10.452, "positions_angstrom": {"Al": [[0.91, 3.24, 1.71], [0.07, 2.16, 6.72], [4.72, 1.04, 3.1], [4.13, 7.39, 4.09], [2.58, 7.89, 9.56], [6.38, 3.78, 9.78], [8.07, 0.14, 7.07], [2.8, 4.8, 2.7]], "N": [[2.74, 2.02, 9.76], [4.6, 3.98, 10.39], [0.41, 9.83, 3.82], [5.63, 4.8, 5.38], [1.74, 2.11, 5.98], [3.99, 6.13, 2.68], [0.7, 2.6, 3.37], [3.61, 6.54, 10.29], [6.47, 9.92, 0.08], [0.96, 0.54, 9.06], [9.9, 7.37, 2.69], [3.99, 5.18, 7.84], [10.15, 5.57, 7.24], [8.46, 9.34, 4.4], [6.01, 7.6, 4.26], [9.82, 5.42, 9.95], [9.9, 3.49, 5.6], [10.15, 7.93, 5.81], [9.8, 0.38, 6.25], [6.29, 3.6, 7.92], [4.54, 2.37, 6.21], [6.06, 0.03, 3.89], [8.55, 0.41, 8.85], [0.2, 3.03, 8.31], [1.75, 4.87, 9.55], [5.81, 0.83, 8.54], [8.28, 7.19, 8.2], [6.1, 6.56, 6.93], [5.73, 2.53, 3.74], [3.06, 0.88, 4.25], [8.58, 1.66, 3.96], [1.01, 5.15, 1.89], [0.99, 7.52, 0.27], [3.51, 9.57, 9.71]], "O": [[8.41, 7.56, 0.36], [2.71, 3.34, 1.64], [0.54, 5.69, 4.45], [3.05, 8.74, 3.66], [9.85, 9.61, 0.45], [8.19, 6.33, 5.42], [10.42, 8.95, 8.17], [1.81, 9.57, 5.98], [7.09, 5.38, 9.98], [7.04, 1.44, 6.18], [5.83, 7.42, 1.04], [3.3, 0.46, 7.52], [9.18, 4.42, 3.08], [5.6, 8.33, 8.73], [7.19, 9.12, 6.8], [2.29, 7.3, 7.92], [7.15, 2.33, 10.41], [1.95, 4.92, 6.38], [4.41, 1.42, 1.42], [0.18, 2.41, 0.46], [3.47, 6.81, 5.57], [7.49, 8.85, 2.29], [3.22, 3.64, 4.13]], "Si": [[10.25, 5.69, 3.01], [2.03, 2.34, 4.34], [6.9, 9.01, 3.81], [4.86, 3.43, 4.83], [0.99, 2.19, 9.55], [9.85, 8.38, 4.13], [0.32, 9.3, 6.62], [7.15, 0.88, 9.74], [0.42, 4.86, 5.87], [9.15, 6.82, 6.73], [0.89, 5.82, 0.25], [10.05, 8.1, 1.02], [6.88, 1.45, 4.39], [2.09, 9.81, 4.35], [8.38, 6.26, 9.64], [6.53, 6.34, 5.3], [5.52, 4.97, 7.16], [7.0, 8.52, 0.85], [10.0, 10.1, 9.3], [3.75, 2.61, 0.55], [5.19, 9.78, 9.33], [5.84, 2.08, 7.31], [9.59, 3.08, 4.01], [2.68, 0.44, 9.05], [3.51, 5.03, 9.46], [6.76, 7.86, 7.7], [3.19, 1.36, 6.21], [2.9, 6.18, 6.91], [9.47, 0.26, 4.48], [0.23, 4.68, 8.62], [4.53, 6.53, 1.18]]}}, "density": {"method": "The volume that VASP's r²SCAN+rVV10 gave after the learned potential's quench.", "known_error": "It was 4% from the measured density (root mean square) in 45 oxide glasses and dense films.", "g_per_cm3": 2.81}, "thermal_conductivity": {"method": "Calculated by the harmonic theory of Allen and Feldman, in r²SCAN+rVV10 without spin, by our plane-wave PAW DFT code. That relaxed the cell's atoms again at its volume, to 0.003 eV/Å, and found its force constants by perturbation theory, at 500 eV and Γ. They were interpolated to 4×4×4 wavevectors, with the long-ranged forces of the Born charges. A mode's diffusivity sums its couplings to the others by the heat flux, and we gave that sum's delta function a Gaussian's standard deviation of 1.8 meV, which is four spacings of the lower half of the modes. The modes have Bose–Einstein statistics, and the structure is frozen at every temperature. Anharmonicity, the long free paths of sound waves, any electrons' heat and a film's interfaces are left out.", "known_error": "It usually reads low, and it failed its check on films. For about 55 bulk oxide glasses at room temperature, it gave a median 0.8 of the measured value, and 0.65 to 1.1 for eight in ten. About a quarter of those were measured as diffusivities, which we multiplied by our own heat capacities. For 19 oxide and nitride films the median was 0.8 too, but that range was 0.5 to 1.6, and it predicted the changes between one laboratory's films no better than assuming none. In–Zn and In–Ga–Zn oxides read 0.45 to 0.75, and no oxide of Hf or Zr could be checked. Other temperatures are nearly unchecked, and the cold values can be much lower still, as Si₃N₄'s was at 100 K.", "cautions": ["Some of these results are doubtful; see the notes after them."], "at_300_k_w_per_m_k": 1.18, "along_x_y_and_z_at_300_k_w_per_m_k": [1.15, 1.26, 1.12], "by_temperature_w_per_m_k": {"100 K": 0.453, "150 K": 0.713, "200 K": 0.912, "250 K": 1.06, "300 K": 1.18, "400 K": 1.33, "500 K": 1.42, "600 K": 1.48}, "notes_on_the_results": {"cautions": ["In this cell, halving or doubling the Gaussian changes the value at 100 K by 13%."]}}, "dielectric_response": {"method": "Perturbation theory in r²SCAN+rVV10 by our DFT code, on a shifted 2×2×2 mesh, with the ions' part from the harmonic modes at Γ. One soft mode can dominate that part in a cell.", "known_error": "These weren't themselves checked against measurements. In 356 oxide cells both constants were a median 2% above those of a method in VASP, whose static constant erred by about 25% against measured oxides. That one was 1.6 to 1.8 times too high for five of nine films with much La or Zr, and only 0.4 to 0.6 of the four highest measured constants, those of Nb₂O₅, SrTa₂O₆, LaLuO₃ and a bismuth borate.", "electronic_dielectric_constant": 3.29, "static_dielectric_constant": 6.74, "mean_born_charges_e": {"Al": 2.77, "N": -2.24, "O": -1.92, "Si": 3.17}}, "run_times": ["r²SCAN+rVV10 relaxation, perturbation theory with a field and Allen–Feldman sums in our DFT code (96 atoms): 347 s on 16 vCPUs (AMD EPYC)."]}